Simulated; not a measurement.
{"formula": "Bi2O2S", "space_group": "Pnnm", "property": "relaxed structure and formation energy", "method": {"name": "r²SCAN", "program": "dft", "known_error": "On oxides and halides in our tests, it missed measured formation enthalpies by 0.07 eV per atom and volumes by 1% on average. Its competing phases and elements may have used one too. Put on one zero, their energies agreed within 0.13 meV per atom in nine of ten, but about one magnetic run in fifty ended in another state."}, "notes": ["A learned potential took the relaxation's first steps, and DFT finished it. No distortion of lower symmetry was looked for, except any that an order of spins or orbitals brings, so the crystal may be unstable against one.", "The values with spin–orbit coupling rest on a further run, with no atom moved. All the others leave it out. In our tests on four compounds of Pb, formation energies lay 0.12 eV per atom below measured enthalpies on average without the coupling, and 0.03 below with it.", "The hull is built from a list of measured and predicted phases of these elements, in the same method. Most of those were relaxed by a learned potential and then loosely by DFT, which in a few left the potential's cell as it was.", "Without spin–orbit coupling, which lowers free atoms of Tl, Pb, Bi and Po, the cohesive energy is too high.", "The formation energy is relative to rhombohedral Bi, O₂ molecules and orthorhombic S₈.", "Without spin–orbit coupling, the gap in r²SCAN of a compound of Pb, Bi or Po can be far wider than the real one, as it is in PbTe and Bi₂Te₃.", "With spin–orbit coupling a gap in r²SCAN is usually too narrow, so it needn't be nearer the real one than the gap without."], "values": {"formation_energy_eV_per_atom": -1.044, "energy_above_hull_meV_per_atom": 0, "cohesive_energy_eV_per_atom": 3.68, "band_gap_eV": 1.23, "gap_is_direct": false, "least_direct_gap_eV": 1.65, "density_g_per_cm3": 8.87, "volume_Å3_per_atom": 18.05, "magnetic_order": "none", "formation_energy_with_spin_orbit_eV_per_atom": -0.865, "band_gap_with_spin_orbit_eV": 0.92, "least_direct_gap_with_spin_orbit_eV": 1.32, "dimensions_of_bonding": 3, "is_polar": false, "nearest_neighbours_Å": {"Bi–O": 2.21, "Bi–S": 3.0}, "neighbours": {"Bi": "4 O (1 at 2.21, 2 at 2.32 and 1 at 2.44 Å) and 4 S (2 at 3.00 and 2 at 3.53 Å)", "O": "4 Bi (1 at 2.21, 2 at 2.32 and 1 at 2.44 Å)", "S": "8 Bi (4 at 3.00 and 4 at 3.53 Å)"}, "shortest_distances_of_other_pairs_Å": {"Bi–Bi": 3.56}, "lowest_mixture_of_other_formulas": [{"formula": "Bi14O20(SO4)", "space_group": "Cm", "share_of_atoms": 0.498, "formation_energy_eV_per_atom": -1.341, "structure_is_from": "the Materials Project"}, {"formula": "Bi2OS2", "space_group": "P4/nmm", "share_of_atoms": 0.468, "formation_energy_eV_per_atom": -0.743, "structure_is_from": "the Materials Project"}, {"formula": "Bi", "share_of_atoms": 0.034}], "energy_above_that_mixture_meV_per_atom": -29}, "structure": {"cell": {"a": 3.92, "b": 11.964, "c": 3.849}, "sites": [["Bi", "4g", 0.1111, 0.3556, 0], ["O", "4g", 0.4232, 0.7486, 0], ["S", "2a", 0, 0, 0]], "relaxed_in": "r²SCAN", "before_relaxation": {"source": "a calculated one from the Materials Project", "space_group": "Pnnm", "cell": {"a": 3.877, "b": 11.964, "c": 3.843}, "sites": [["Bi", "4g", 0.0807, 0.3561, 0], ["O", "4g", 0.441, 0.7491, 0], ["S", "2a", 0, 0, 0]]}}, "notes_on_the_results": {"notes": ["Through its 4 O and 4 S, Bi shares faces with 5 Bi, edges with 8 Bi, and corners with 8 Bi.", "Another structure of this formula, one built by analogy with a form of Bi₂O₂Se, in space group I4/mmm, lies 3 meV per atom above the crystal, which counts as a tie, and its volume is about 2% smaller.", "The relaxed crystal is itself among the listed phases, one from the Materials Project, and the Materials Project or the COD lists a sample in its space group.", "No moments survive from a start with parallel spins.", "The band gap is indirect, from the zone-boundary point k = (0.5, 0.5, 0) to Γ. The least direct gap lies at Γ. Here k is in the reciprocal axes of the conventional cell."]}, "run_times": {"relaxation_and_ground_state": ["r²SCAN single point, 2 runs (10 atoms): 6 s (32 k-points) and 8 s (50 k-points, spin-polarised) on 4 vCPUs (AMD EPYC).", "r²SCAN relaxation (10 atoms, 50 k-points, 7 steps): 10 s on 4 vCPUs (AMD EPYC).", "r²SCAN relaxation (10 atoms, 196 k-points, 2 steps): 5 s on 16 vCPUs (AMD EPYC).", "r²SCAN single point with band energies, 2 runs (10 atoms, 50 k-points): 7 s (bands at 17 k-points) and 13 s (bands at 101 k-points) on 4 vCPUs (AMD EPYC).", "r²SCAN+SOC single point with band energies (10 atoms, 32 k-points, bands at 10 k-points): 16 s on 4 vCPUs (AMD EPYC).", "r²SCAN+SOC single point with band energies (10 atoms, 32 k-points, with a search for the band edges over many further k-points): 6 s on 16 vCPUs (AMD EPYC).", "Together these used 6.9 vCPU-minutes."]}}